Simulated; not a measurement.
{"formula": "C12H15Cl3NO5P", "space_group": "P2_1", "property": "spin–orbit splittings at the band edges", "method": {"name": "r²SCAN with spin–orbit coupling", "program": "dft", "known_error": "In our tests on 11 semiconductors with no atom heavier than tellurium, r²SCAN's split-off energies were typically 5% under the measured ones (in Carrier and Wei, arXiv:cond-mat/0403409), while its gaps are usually too narrow, and its spin splittings have had only one test against measurement (Sakano et al., arXiv:1205.3005)."}, "notes": ["The bands, and so the gap, were made self-consistent with spin–orbit coupling, with no atom moved.", "Coordinates of k are in the reciprocal axes of the conventional cell.", "The remaining notes are on the crystal's structure and ground state.", "In a crystal of molecules, the gap in r²SCAN+rVV10 was typically 35 to 45% narrower than by G₀W₀ in our tests."], "values": {"r²SCAN_gap_without_the_coupling_eV": 4.14, "r²SCAN_gap_with_the_coupling_eV": 4.13, "valence_top_at": "zone-boundary point k = (0.5, 0, −0.5)", "conduction_bottom_at": "near k = (0.25, 0, 0.25)", "valence_spin_splitting_meV": 0, "valence_spin_splitting_coefficient_α_eV_Å": "under 0.05", "conduction_spin_splitting_meV": 6}, "structure": {"cell": {"a": 5.605, "b": 15.141, "c": 8.714, "beta": 95.34}, "sites": [["C", "2a", 0.0217, -0.0004, 0.0514], ["C", "2a", 0.0267, 0.4484, 0.1003], ["C", "2a", 0.1228, 0.5, 0.2454], ["C", "2a", 0.1199, 0.8514, 0.448], ["C", "2a", 0.1873, 0.6026, 0.6939], ["C", "2a", 0.2463, 0.3781, 0.902], ["C", "2a", 0.2495, 0.3896, 0.0738], ["C", "2a", 0.2638, 0.5053, 0.7343], ["C", "2a", 0.2636, 0.3184, 0.1946], ["C", "2a", 0.3359, 0.36, 0.3258], ["C", "2a", 0.3473, 0.161, 0.7937], ["C", "2a", 0.3729, 0.4556, 0.2828], ["H", "2a", 0.0079, 0.4955, 0.3393], ["H", "2a", -0.0009, 0.5704, 0.9638], ["H", "2a", 0.1286, 0.9081, 0.881], ["H", "2a", 0.0382, 0.9159, 0.4609], ["H", "2a", 0.1484, 0.5697, 0.2196], ["H", "2a", 0.1521, 0.8196, 0.56], ["H", "2a", 0.2017, 0.9857, 0.1049], ["H", "2a", 0.2017, 0.2514, 0.1775], ["H", "2a", 0.2862, 0.8585, 0.3938], ["H", "2a", 0.2787, 0.1466, 0.6751], ["H", "2a", 0.3471, 0.3344, 0.4421], ["H", "2a", 0.3949, 0.1001, 0.8555], ["H", "2a", 0.4246, 0.3661, 0.865], ["H", "2a", 0.5033, 0.4935, 0.3558], ["H", "2a", 0.5025, 0.2048, 0.7978], ["P", "2a", 0.0385, 0.2922, 0.8256], ["O", "2a", 0.0468, 0.2958, 0.645], ["O", "2a", 0.1585, 0.201, 0.8729], ["O", "2a", 0.2007, 0.8014, 0.1192], ["O", "2a", 0.414, 0.47, 0.6617], ["O", "2a", 0.4436, 0.4473, 0.1285], ["N", "2a", 0.156, 0.4652, 0.8469], ["Cl", "2a", 0.128, 0.1067, 0.3568], ["Cl", "2a", 0.2725, 0.6745, 0.8509], ["Cl", "2a", 0.3298, 0.6391, 0.5319]], "relaxed_in": "r²SCAN+rVV10", "starting_structure": "a measured one from the Crystallography Open Database"}, "ground_state": {"method": "r²SCAN+rVV10", "program": "dft", "energy_above_hull_meV_per_atom": 316, "magnetic_order": "none"}, "notes_on_the_results": {"notes": ["Without the coupling, neither edge is a threefold level that lies clear of the other bands, so no split-off energy is given.", "Spins at the valence edge: the band's two branches lie within 1 meV of each other. Near the zone-boundary point k = (0.5, 0, −0.5) they have no splitting that is linear in k, or one with a coefficient under 0.05 eV Å.", "Spins at the conduction edge: the band's two branches lie 6.2 meV apart. The edge is a valley away from the k-points at which time reversal makes them meet, so it has no linear coefficient.", "The remaining notes are on the crystal's structure and ground state.", "Its volume ends 8% smaller than in the measured structure from which it began. The calculation leaves out thermal and zero-point expansion."]}, "run_times": {"this_property": ["r²SCAN single point, 2 runs (74 atoms): 20 s (12 k-points) and 28 s (56 k-points) on 16 vCPUs.", "r²SCAN single point with band energies, 2 runs (74 atoms, 12 k-points): 44 s (bands at 26 k-points) and 85 s (bands at 47 k-points) on 16 vCPUs (Intel Xeon).", "r²SCAN+SOC single point with band energies (74 atoms, 12 k-points, with a search for the band edges over many further k-points): 5.6 min on 16 vCPUs (Intel Xeon).", "Together these used 2.3 vCPU-hours."]}}